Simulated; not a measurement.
{"formula": "MgHfAuIn", "space_group": "P4mm", "property": "optical response and colour of a metal", "method": {"name": "r²SCAN", "program": "dft", "known_error": "In our tests on 21 metals, its reflectance near 633 nm missed the measured one by 4 percentage points in the median, but by 19 to 28 in copper, TiN and AuAl₂, and in an earlier test by 38 in VN."}, "notes": ["The spectrum is that of independent particles, without local fields or spin–orbit coupling. The free electrons' damping isn't calculated, but taken as 0.1 eV. The transitions between bands are smeared by 0.1 eV, and their lifetimes, which would smooth peaks and dips, are left out.", "A reflectance is a flat surface's at normal incidence, and the colour is that of its mirror reflection in daylight. They and ε are means over polarisations. The film is free-standing and has that mean ε, and the sunlight is AM1.5G. The sphere is far smaller than the wavelength, and a value for a range is a mean over photon energy. The dip is the lowest clear local minimum from 390 to 750 nm, and its place is only rough.", "r²SCAN puts the filled d bands of Au too high, so any transitions from them begin too low, in a true metal by some tenths of an eV.", "The lowest plasmon is taken as the first energy at which ε₁ rises through zero with an ε₂ under 2, or under 5 if that zero is sharp. The strongest peak of energy loss can lie far higher. Over 8 eV ε₁ often grazes zero, so the plasmon can be many eV wide, and another zero could have counted. Its energy hasn't been tested against measurement."], "structure": {"cell": {"a": 3.228, "c": 7.696}, "sites": [["Mg", "1a", 0, 0, 0], ["Hf", "1a", 0, 0, 0.448], ["Au", "1b", 0.5, 0.5, 0.2118], ["In", "1b", 0.5, 0.5, 0.7198]], "relaxed_in": "r²SCAN", "starting_structure": "a calculated one from the Alexandria database"}, "values": {"unscreened_plasma_energy_of_free_electrons_eV": 4.75, "least_unscreened_plasma_energy_over_polarisations_eV": 4.61, "polarisation_of_plasmon_and_onset": "none, as they are those of the mean ε", "lowest_plasmon_eV": 11.83, "interband_onset_eV": null, "reflectance_percent": {"450 nm": 56, "550 nm": 56, "633 nm": 57, "650 nm": 60}, "permittivity_at_633_nm": {"ε1": -3.0, "ε2": 22}, "dip_in_reflectance": {"wavelength_nm": 600, "reflectance_percent": 54}, "interband_ε2": {"0.5 eV": 54, "0.75 eV": 42, "1 eV": 28, "1.25 eV": 25, "1.5 eV": 33, "2 eV": 21, "3 eV": 20, "5 eV": 5.1}, "plasmonic_quality_−ε1/ε2_at_633_nm": 0.14, "colour_CIELAB": {"L*": 79, "a*": 0, "b*": -1, "C*": 1}, "sunlight_absorbed_by_an_opaque_piece_percent": 39, "daylight_through_a_10_nm_film_percent": 19, "width_of_hyperbolic_range_eV": 0.0, "absorption_of_a_small_sphere_in_water_um2_per_um3": {"400 to 700 nm": 12, "700 to 1350 nm": 4.7}, "mean_interband_ε2_from_800_to_2500_nm": 34}, "ground_state": {"method": "r²SCAN", "program": "dft", "energy_above_hull_meV_per_atom": 66, "magnetic_order": "none"}, "notes_on_the_results": {"notes": ["The free electrons' plasma energy is 4.75 eV (4.6 across c and 5.0 along c). The mean ε₁ first rises through zero at 1.18 eV, but with an ε₂ of 27 that is too damped to count as a plasmon. The lowest zero that is sharp, or has little loss, is the plasmon at 11.83 eV.", "Up to 8 eV, the mean ε₂ of the transitions between bands has local peaks of 55 at 0.5 eV and 34 at 1.6 eV. It is already over 1 at 0.3 eV, the lowest energy that is looked at, so no onset is given. A clear window, in which it stays under 1 just above the plasmon, is looked for only where the plasmon lies under 5 eV.", "At 633 nm, depending on the polarisation, it reflects 60% across c and 52% along c, a contrast of 7 points by the unrounded values.", "The absorption of a small sphere of it in water has no strong, clear peak between 0.5 and 5 eV, but rises to 95 μm² per μm³ by 5 eV. The sphere's plasmon needs ε₁ near −3.5 and a small ε₂.", "From 1.97 eV to 2.89 eV, ε₁ is negative for one polarisation and positive for another, and that is the widest of several such stretches. But to count as hyperbolic it has to be larger in size than ε₂ in both, and no such range is 0.05 eV wide. Within that stretch it comes nearest at 2.02 eV, where ε is −2.6 + 22i across c and 2.0 + 18i along c."]}, "run_times": {"this_property": ["r²SCAN single point with independent-particle optics (4 atoms, 726 k-points, 363-point k-mesh for the optics, 64 bands, k·p interpolation between the k-points): 45 s on 4 vCPUs (AMD EPYC)."]}}